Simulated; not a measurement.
{"formula": "Pd2ZrGa", "space_group": "Fm-3m", "property": "relaxed structure and ground state", "method": {"name": "revPBE", "program": "dft", "in_general": "The crystal is relaxed with density functional theory in a plane-wave PAW code, using revPBE, a GGA functional, with spin. DFT starts from a learned potential's guess (PET-MAD or PET-OMat) where that lies near the starting structure, and from the starting structure too where the guess goes far. A few collinear magnetic orders are tried wherever a moment survives, and the relaxation keeps the starting symmetry unless such an order lowers it. All this is at 0 K, for perfectly ordered crystals, without zero-point energy, spin–orbit coupling, a Hubbard U or long-range dispersion forces."}, "structure": {"cell": {"a": 6.494}, "sites": [["Pd", "8c", 0.25, 0.25, 0.25], ["Zr", "4a", 0, 0, 0], ["Ga", "4b", 0.5, 0.5, 0.5]], "relaxed_in": "revPBE", "starting_structure": "a calculated one from the Materials Cloud three-dimensional crystals database, as copied in the data set Massive Atomic Diversity", "before_relaxation": {"space_group": "Fm-3m", "cell": {"a": 6.366}, "sites": [["Pd", "8c", 0.25, 0.25, 0.25], ["Zr", "4a", 0, 0, 0], ["Ga", "4b", 0.5, 0.5, 0.5]]}}, "values": {"volume_Å3_per_atom": 17.12, "density_g_per_cm3": 9.06, "formation_energy_eV_per_atom": -0.713, "band_gap_eV": 0.0, "magnetic_order": "none"}, "notes_on_the_results": {"notes": ["Relaxed Pd₂ZrGa: space group Fm-3m, 4 atoms in the primitive cell, 17.12 Å³ per atom, 9.06 g/cm³", "Neighbours: Pd has 4 Zr at 2.81 Å, 4 Ga at 2.81 Å and 6 Pd at 3.25 Å. Zr has 8 Pd at 2.81 Å and 6 Ga at 3.25 Å. Ga has 8 Pd at 2.81 Å and 6 Zr at 3.25 Å.", "Formation energy: −0.713 eV per atom, from fcc Pd (space group Fm-3m, ferromagnetic in revPBE, unlike the real metal), hcp Zr (space group P6_3/mmc) and α-Ga (space group Cmce).", "Magnetism: no moments. No lower state came from starting with parallel or opposed spins.", "Band gap (revPBE): none, so it is a metal. The density of states at the Fermi level, averaged over about 0.1 eV, is 0.71 per eV per atom."]}, "run_times": {"this_calculation": ["revPBE single point, 7 runs: from 3 s (4 atoms, 5×5×5 k-mesh, spin-polarised) to 5 s (8 atoms, 256 k-points, spin-polarised, light settings) on 4 vCPUs (AMD EPYC), summing to 25 s.", "revPBE relaxation, 2 runs (4 atoms): 5 s (8×8×8 k-mesh, 5 steps) and 7 s (15×15×15 k-mesh, 4 steps) on 4 vCPUs (AMD EPYC).", "revPBE single point with band energies (4 atoms, 9×9×9 k-mesh, bands at 108 k-points): 4 s on 4 vCPUs (AMD EPYC).", "Together these used 2.7 vCPU-minutes."]}}